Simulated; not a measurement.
{"defect": "a vacancy of O", "place": "5.6 Å from the electrode's outer plane at interface 1, in the amorphous SiO₂", "stack": "amorphous SiO₂ between Mo(110) electrodes with 1.8 more O per nm²", "series": ["A vacancy of O, in a stack of amorphous SiO₂ between Mo(110) electrodes with 1.8 more O per nm², by its depth"], "model": "The clean cell has 210 atoms and an area of 112 Å², with sides of 10.3 and 10.9 Å. It repeats the electrode and the oxide with no vacuum, so it's a shorted capacitor with two interfaces, whose outer planes of metal are 19.5 Å apart. The electrode is 5 atomic planes of bcc Mo(110). It has r²SCAN's lattice. The oxide has 2 O atoms beyond its formula for each interface. The learned potential PET-MAD melted the oxide and cooled it over 19 ps to its bulk's density, with springs that kept the electrode whole, the silica fully bonded and the layers from mixing. r²SCAN took the lowest of 2 such stacks, tried 14 local disturbances on it (none of the last round lowered it by over 0.06 eV), and relaxed its atoms and period. It is one model, and a real interface has many structures. A barrier comes from a straight line through the oxide's inner potentials, extended towards the metal, though in a glass they can bend. ", "method": "Plane-wave PAW DFT, with waves that fade out about a cutoff of 510 eV and end at 561, a shifted 2×2×1 k-mesh and 0.2 eV of Gaussian smearing, extrapolated to none. The meta-GGA r²SCAN and the screened hybrid HSE06 each relaxed all the atoms, and the meta-GGA LAK is a single point on r²SCAN's structures. Each functional's last run had a search for lower electronic states, and a free spin unless a note says otherwise. A hybrid gives the oxide the widest gap of these, and is the least suited to the metal. The learned potential PET-MAD relaxed 15 starts at this site. r²SCAN relaxed 4 of the resulting forms and the unrelaxed site, and then the lowest with its ions moved as for a higher and a lower charge. HSE06 began from r²SCAN's lowest, from any near rival of another charge, from the unrelaxed site, and with those moves if a level lay near the Fermi level. Before r²SCAN's lowest form was chosen, another learned potential relaxed 64 distortions of the best so far, which gave no new form to try. The lattice is the clean stack's. Every formation energy includes r²SCAN's step to a 4×4×1 mesh, which is −0.04 eV. The oxide's band edges are its bulk's in the same functional, lined up by the potential at its inner atoms. A glass's lie in the tails of its bands. The cell is neutral, so any charge on the defect comes from the electrodes, whose Fermi level sets it. Every value is for this cell's 8.9 × 10¹³ defects per cm², with no correction to a lone defect. Inside the oxide that density favours smaller charges, lowers a positive defect's levels and raises a negative one's. No value has vibrations or temperature.", "known_errors": "Against 10 measured barriers for electrons, in stacks with stoichiometric interfaces, HSE06 was 1.34 eV off on average (42% of their size), mostly too low. That failed our check, as it did no better between like cases than predicting no change. Against 8 measured barriers for electrons, in stacks with oxidised interfaces, HSE06 was 0.80 eV off on average (25% of their size), mostly too low. That failed our check, as it did no better between like cases than predicting no change. A defect's shift of the barrier had the measured sign in 9 of 9 cases in HSE06, as a median over sites, though 7 of those medians were under 0.1 eV. No formation energy or size of a shift was checked. Where this model's barriers differ from a real gate's, a defect inside the oxide can take another charge there, and its energy differs by about its charge times that. In r²SCAN, doubling the cell's area (at one k-point) lowered the formation energies of charged defects inside the oxide by 0.07 to 0.21 eV in HfO₂ (four cases, averaging 3.5% of their mean size) and by 0.4 to 0.5 eV in SiO₂ (three, 23%). It moved two in amorphous Al₂O₃ by −0.1 and +0.7 eV, the second of which had rebuilt the small cell's glass, and two at an interface by up to 0.06 eV. A harder search, from other random starts, agreed within 0.02 eV in 22 of 23 sampled cases, and lowered one O vacancy in a glass by 1.4 eV (23%). Both used only PET-MAD. Further starts from another learned potential lowered 5 of 50 cases by over 0.1 eV, by a median of 0.4 eV (19%) and up to 4.8, and the method says whether this case had those. No search annealed, so a lower form can still be missed, above all in a glass.", "notes": ["In HSE06 and r²SCAN the bonding also changed over 5 Å from the defect (Mo70–O207 and Mo7–O154), which is particular to this model, and the bands' shifts include that dipole."], "conventions": "A formation energy exchanges atoms with O₂ molecules. Edges and peaks count from the Fermi level, and the near atoms' places from the defect, with z rising through the oxide from interface 1 to 2. The barrier runs from the Fermi level to the oxide's conduction edge, and HSE06's is for its own relaxed stack. The bands' shift fades towards a far electrode because the two are shorted. A peak is one in the density of Kohn–Sham states on the oxide's atoms near the defect, between −5 and +2.8 eV, and isn't a charge transition level. An orbital of both spins that lay wholly on those atoms would count as two states. The defect's charge state counts from the clean site, and is inferred from the count of electrons, the spin and the electrode's gain of Bader electrons, where those agree. Other charge states are given if they were found within 0.7 eV in r²SCAN, or 0.35 in HSE06. The electrode's gain is a tenth to four fifths of the charge, since the oxide's polarisation offsets part of it, and its outer layer can take part. The energy of moving this site's O atom elsewhere is the vacancy's formation energy plus that of the O in its new place, in a separate cell with r²SCAN's structure, so the two don't interact. A negative scavenging energy means that the electrode's interior would take it. An O that is added at the interface often takes another's site and pushes that one along it or into the oxide, so its energy depends on this model's structure.", "the_site_in_the_clean_stack_in_r²SCAN": [{"atom": "O153", "bonds_angstrom": ["Si 1.63", "Si 1.64"], "bader_charge": -1.68}], "formation_energy_eV": {"HSE06": 5.53, "LAK": 5.6, "r²SCAN": 5.71}, "inferred_charge_state": {"HSE06": "0", "LAK": "0", "r²SCAN": "0"}, "scavenging_energies_eV": {"between the electrode's inner atoms": {"HSE06": 4.92, "LAK": 4.58, "r²SCAN": 4.74}}, "moving_its_O_to_the_nearer_interface_eV": {"HSE06": 1.57, "LAK": 1.54, "r²SCAN": 1.58}, "electron_barrier_of_the_clean_interface_eV": {"HSE06": 2.97, "LAK": 2.46, "r²SCAN": 2.7}, "agreement_of_the_functionals": {"formation_energy": "the same sign in all, with a spread of 0.18 eV, or 3% of its mean size"}, "relaxed_structure": {"HSE06": {"bonds_angstrom": {"Si184": {"O136": 1.62, "O192": 1.64, "O181": 1.65, "Si133": 2.44}, "Si133": {"O87": 1.62, "O201": 1.65, "O139": 1.66, "Si184": 2.44}}, "distances_across_the_vacancy_angstrom": {"Si184–Si133": {"now": 2.44, "clean": 2.97}}, "new_bonds_between_host_atoms_angstrom": {"Mo70–O208": 2.33, "Si133–Si184": 2.44}, "broken_bonds_angstrom": {"Mo70–O207": 2.81}, "largest_move_of_a_host_atom_angstrom": {"within 5 Å": 0.87, "beyond": 0.54}, "near_atoms_angstrom": {"Si133": [0.41, 0.89, -0.82], "Si184": [0.88, -0.57, 1.08], "O87": [-0.54, 0.3, -1.99], "O139": [0.03, 2.47, -0.46], "O201": [1.96, 0.85, -1.38], "O181": [0.34, -2.09, 1.45], "O136": [0.72, 0.28, 2.45], "O192": [2.46, -0.63, 0.69], "Si144": [3.15, 0.41, -0.36], "O146": [0.44, -3.47, -0.64], "Si176": [-0.71, -0.03, -3.58], "Si123": [-0.11, 1.0, 3.61], "Si96": [-1.22, 3.49, -0.76], "O205": [-1.67, 0.82, 3.29], "Si107": [0.4, -3.64, 0.96], "O104": [-1.99, 2.68, -1.9], "O120": [3.52, 1.79, 0.42]}}, "r²SCAN": {"bonds_angstrom": {"Si184": {"O136": 1.62, "O192": 1.64, "O181": 1.65, "Si133": 2.44}, "Si133": {"O87": 1.62, "O201": 1.65, "O139": 1.66, "Si184": 2.44}}, "distances_across_the_vacancy_angstrom": {"Si184–Si133": {"now": 2.44, "clean": 2.96}}, "new_bonds_between_host_atoms_angstrom": {"Mo7–O154": 2.28, "Mo70–O208": 2.37, "Si133–Si184": 2.44}, "broken_bonds_angstrom": {"Mo70–O207": 2.74}, "largest_move_of_a_host_atom_angstrom": {"within 5 Å": 0.86, "beyond": 0.57}}}, "other_minima_without_the_electronic_search": {"r²SCAN": [{"eV_higher": 0.04}, {"eV_higher": 1.07}]}, "electrons": {"HSE06": {"oxide_edges_nearest_the_defect_in_the_clean_stack_eV": {"valence": -4.55, "conduction": 2.93}, "those_edges_as_the_layer_of_defects_shifts_them_eV": {"valence": -4.68, "conduction": 2.79}, "peaks_that_it_adds_in_that_gap": [{"eV": -3.47, "state": "filled", "states_on_the_near_atoms": 1.8, "mostly_on": ["Si133", "Si184", "O192"]}], "bader_electrons_gained_by_the_electrode": -0.08, "bader_charges": {"Si184": 2.52, "Si133": 2.51}, "their_changes_from_the_clean_stack": {"Si184": -0.82, "Si133": -0.82}, "spin_on_the_near_atoms_muB": 0.0, "shift_of_the_oxide's_bands_eV_by_distance_from_that_interface": {"4 Å": -0.14, "8 Å": -0.09, "11 Å": -0.06, "13 Å": -0.03, "16 Å": -0.02}}, "LAK": {"oxide_edges_nearest_the_defect_in_the_clean_stack_eV": {"valence": -3.79, "conduction": 2.42}, "those_edges_as_the_layer_of_defects_shifts_them_eV": {"valence": -3.93, "conduction": 2.29}, "peaks_that_it_adds_in_that_gap": [{"eV": -3.03, "state": "filled", "states_on_the_near_atoms": 1.8, "mostly_on": ["Si133", "Si184", "O192"]}], "bader_electrons_gained_by_the_electrode": -0.1, "bader_charges": {"Si184": 2.54, "Si133": 2.53}, "their_changes_from_the_clean_stack": {"Si184": -0.84, "Si133": -0.84}, "spin_on_the_near_atoms_muB": 0.0, "shift_of_the_oxide's_bands_eV_by_distance_from_that_interface": {"4 Å": -0.14, "8 Å": -0.11, "11 Å": -0.1, "13 Å": -0.08, "16 Å": -0.04}}, "r²SCAN": {"oxide_edges_nearest_the_defect_in_the_clean_stack_eV": {"valence": -3.69, "conduction": 2.67}, "those_edges_as_the_layer_of_defects_shifts_them_eV": {"valence": -3.83, "conduction": 2.54}, "peaks_that_it_adds_in_that_gap": [{"eV": -2.91, "state": "filled", "states_on_the_near_atoms": 1.8, "mostly_on": ["Si133", "Si184", "O192"]}], "bader_electrons_gained_by_the_electrode": -0.1, "bader_charges": {"Si184": 2.52, "Si133": 2.51}, "their_changes_from_the_clean_stack": {"Si184": -0.83, "Si133": -0.83}, "spin_on_the_near_atoms_muB": 0.0, "shift_of_the_oxide's_bands_eV_by_distance_from_that_interface": {"4 Å": -0.14, "8 Å": -0.11, "11 Å": -0.1, "13 Å": -0.08, "16 Å": -0.04}}}, "run_times": ["search of the defect's forms with the learned potential PET-MAD, 3 runs (209 to 211 atoms): 148 to 293 s each on 16 vCPUs (AMD EPYC, Intel Xeon).", "relaxation with r²SCAN, 24 runs (209 to 211 atoms): 91 to 706 s each on 16 vCPUs (AMD EPYC, Intel Xeon).", "single point with r²SCAN, 8 runs (209 to 211 atoms): 235 to 1,271 s each on 16 vCPUs (AMD EPYC, Intel Xeon).", "relaxations with a learned potential, and not DFT, 3 runs (209 to 211 atoms): 9 to 12 s each on one shared H100.", "single point with HSE06, 4 runs (209 to 211 atoms): 164 to 191 s each on one H200.", "relaxation with HSE06, 2 runs (209 to 210 atoms): 43 to 60 s each on one H100.", "relaxation with HSE06, 2 runs (209 to 210 atoms): 31 to 49 s each on one H200.", "single point with LAK, 4 runs (209 to 211 atoms): 1,260 to 1,792 s each on 16 vCPUs (AMD EPYC, Intel Xeon).", "survey of an interstitial's places with the learned potential PET-MAD, 2 runs (211 atoms): 78 to 143 s each on 16 vCPUs (AMD EPYC, Intel Xeon).", "single point with PBEsol, 3 runs (210 to 211 atoms): 340 to 448 s each on 16 vCPUs (AMD EPYC).", "single point with HSE06 (211 atoms): 387 s on one H100."]}